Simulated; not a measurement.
{"formula": "Pd2RhS2", "space_group": "Ibam", "property": "plasma frequency and Fermi velocity", "method": {"name": "r²SCAN", "program": "The DFT code and BoltzTraP2 26.3.1", "known_error": "In our tests on 28 metals, its plasma frequencies missed the measured ones by 13% in the median and were mostly too high, most of all in the magnets Fe and FeSn, at 1.7 and 2.6 times the measured."}, "notes": ["BoltzTraP2 interpolated the bands from 593 irreducible k-points. The sums over the Fermi surface are at 300 K, without spin–orbit coupling. The plasma frequency is Drude's, unscreened. All electrons are taken to have one mean free path λ, which isn't calculated. Correlations that make electrons heavier are left out."], "values": {"plasma_frequency_eV": 3.25, "rms_fermi_velocity_1e5_m_per_s": 3.82, "resistivity_times_mean_free_path_1e-16_ohm_m2": 19.4, "lowest_plasma_frequency_eV": 3.09, "highest_plasma_frequency_eV": 3.39, "resistivity_times_mean_free_path_along_best_axis_1e-16_ohm_m2": 16.9, "resistivity_times_mean_free_path_along_worst_axis_1e-16_ohm_m2": 26.0}, "structure": {"cell": {"a": 5.904, "b": 10.013, "c": 5.241}, "sites": [["Pd", "8j", 0.1116, 0.3792, 0], ["Rh", "4a", 0, 0, 0.25], ["S", "8j", 0.22, 0.1431, 0]], "relaxed_in": "r²SCAN", "starting_structure": "a calculated one from the Alexandria database"}, "ground_state": {"method": "r²SCAN", "program": "dft", "energy_above_hull_meV_per_atom": 120, "magnetic_order": "none"}, "notes_on_the_results": {"notes": ["The plasma frequency is 3.39 eV along c, 3.26 along a and 3.09 along b, with a root mean square of 3.25. On their own k-mesh, these sums have 0.43 states per eV and atom at the Fermi level.", "The resistivity times λ is 16.9 × 10⁻¹⁶ Ω m² along c, 17.4 along a and 26.0 along b, with a harmonic mean of 19.4."]}, "run_times": {"this_property": ["r²SCAN single point with band energies, 5 runs (10 atoms, 300 k-points): from 7 s (bands at 102 k-points) to 15 s (bands at 593 k-points) on 16 vCPUs (AMD EPYC), summing to 47 s.", "BoltzTraP2, band interpolation and Boltzmann transport, 3 runs (10 atoms): from 4 s (4 bands, 102 irreducible k-points) to 5 s (5 bands, 258 irreducible k-points) on 4 vCPUs (AMD EPYC), summing to 13 s.", "Together these used 13 vCPU-minutes."]}}